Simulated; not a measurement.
{"formula": "CdS", "space_group": "Fm-3m", "property": "point defect", "of": {"defect": "interstitial S"}, "method": {"name": "r²SCAN supercell at one k-point, searched from several starting structures in PBEsol, corrected for its size, and set against HSE06's band edges", "program": "VASP 6.6.1, with our DFT code for the band edges and the permittivity, and pydefect 0.10.1 for the correction"}, "notes": ["Charges from 0 to −2 were calculated, in a supercell of 54 atoms whose images lie 11.6 Å apart. There, at one mean-value k-point, away from Γ, VASP relaxed seven defect structures with PBEsol, and then, with r²SCAN, the best at each charge that the defect held. A relaxation stops, often at its first step in the second functional, once it is predicted to gain under 4 meV more in the first or 8 meV in the second, and that gain is counted. One that runs out of steps may have up to 50 meV left. The size correction (after Kumagai and Oba) uses a static permittivity of 29.", "Only the nearest neighbours are listed, so longer bonds may be left out.", "The remaining notes are on the crystal's structure and ground state.", "A real form can lie above another if it is made at high pressure or temperature. DFT can also misrank two forms, as r²SCAN puts rutile above anatase, and hcp Co above bcc."], "caution": "Some of these results are doubtful; see the notes after them.", "values": {"host_band_gap_eV": 1.24, "stable_charges": [0], "further_charges_may_be_stable": true, "transition_levels": [], "formation_energy_with_fermi_level_at_valence_band_top_eV": {"0": 1.36}, "formation_energy_with_fermi_level_in_mid_gap_eV": 1.36, "growth_for_these_energies": {"favours_the_defect": "most", "chemical_potentials_from_elements_at_0_K_eV": {"S": -0.01}, "in_equilibrium_with": ["solid CdS₂ from the Materials Project"]}, "opposite_growth": {"chemical_potentials_from_elements_at_0_K_eV": {"S": -1.46}, "in_equilibrium_with": ["elemental Cd"], "adds_to_formation_energy_eV": 1.45}}, "structure": {"cell": {"a": 5.453}, "sites": [["Cd", "4a", 0, 0, 0], ["S", "4b", 0.5, 0.5, 0.5]], "relaxed_in": "r²SCAN", "starting_structure": "a calculated one from the Materials Project"}, "ground_state": {"method": "r²SCAN", "program": "our DFT code", "energy_above_hull_meV_per_atom": 80, "magnetic_order": "none"}, "notes_on_the_results": {"notes": ["Aligned by the mean electrostatic potential, HSE06's valence-band top lies 0.37 eV below r²SCAN's, and its conduction-band bottom 0.14 eV above r²SCAN's, whose gap is 0.72 eV with the supercell's settings. Unless it is said below, a deep level stays put while those edges move, so its depth changes by that edge's shift.", "The defect is neutral at every Fermi level, with no level in the gap.", "At a charge of 0, it has 1 S at 1.98 Å, and one S atom has moved 1.0 Å away from it.", "From its element at 0 K, whatever else that would form, it costs 0.01 eV less.", "No run was made at a positive charge, since the search stops where PBEsol shows no level of the defect's own for more holes, so such a state isn't ruled out.", "With the Fermi level at the valence-band top, the formation energy is 6.76 eV at a charge of −2. By these runs that charge is never stable, and in a larger cell the defect may not keep it.", "The remaining notes are on the crystal's structure and ground state.", "The crystal lies 80 meV per atom above another structure of this formula, a measured one (COD 1011054) in space group P6_3mc.", "At its size, the gap in r²SCAN is typically 20 to 40% too narrow, by our tests, and can be under half the real one."], "on_the_method": {"known_error": "This sort of defect wasn't checked systematically, but donors' levels deeper than 0.1 eV were 0.4 eV from measured ones on average, and anion vacancies' 0.6 eV; formation energies were 0.5 eV off for Schottky and Frenkel pairs, nearly all in halides, and a like calculation of neutral oxygen vacancies was 0.8 eV off."}}, "run_times": {"this_property": ["Our DFT code, r²SCAN single point (2 atoms, 6×6×6 k-mesh): 4 s on 4 vCPUs (Intel Xeon Platinum 8259CL).", "Our DFT code, HSE06 single point with band energies (2 atoms, 7×7×7 k-mesh, bands at 3 k-points): 32 s on 16 vCPUs (AMD EPYC).", "Our DFT code, r²SCAN single point with band energies (2 atoms, 432 k-points, bands at 4 k-points): 4 s on 4 vCPUs (AMD EPYC).", "Our DFT code, r²SCAN DFPT Γ-point phonons, permittivity and Born charges with their ground state (2 atoms, 7×7×7 k-mesh, further k-points of its own for the field's response): 11 s on 4 vCPUs (AMD EPYC).", "pydefect, finite-size charge corrections, 4 runs: 2 to 3 s each on 4 vCPUs (AMD EPYC), summing to 10 s.", "Its runs, timed or not, include those on the perfect crystal, and any on an element, but not those behind its hull of competing phases."]}}